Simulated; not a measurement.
{"formula": "VPdPt14", "space_group": "P4/mmm", "property": "Bader charges", "method": {"name": "r²SCAN, with Bader's analysis of the density", "program": "our DFT code", "known_error": "In our tests on over 100 crystals, our DFT code's and VASP's mean charges of an element differed by 0.01 e in the median, and by about 0.3 e at most, in perchlorates, where our DFT code's match a calculation with all the electrons."}, "notes": ["Sites are numbered by element in the order of the structure's list, and are given only where an element's atoms differ by 0.05 e or more.", "A Bader charge is not an oxidation state: in a salt it's usually smaller, and in an alloy it also counts how the atoms share the space.", "Our own script averages the atoms' charges, and gives any maximum of the density on a bond between two like atoms of a non-metal or metalloid to those atoms.", "The values leave out spin–orbit coupling.", "The remaining notes are on the crystal's structure and ground state.", "r²SCAN can give a metal moments that are too large, or that the real one lacks, and can choose the wrong order."], "caution": "Some of these results are doubtful; see the notes after them.", "structure": {"cell": {"a": 5.549, "c": 7.857}, "sites": [["V", "1a", 0, 0, 0], ["Pd", "1c", 0.5, 0.5, 0], ["Pt", "1b", 0, 0, 0.5], ["Pt", "1d", 0.5, 0.5, 0.5], ["Pt", "2e", 0, 0.5, 0.5], ["Pt", "2f", 0, 0.5, 0], ["Pt", "8r", 0.2468, 0.2468, 0.244]], "relaxed_in": "r²SCAN", "starting_structure": "a calculated one from the Alexandria database"}, "values": {"mean_charges_e": null}, "ground_state": {"method": "r²SCAN", "program": "our DFT code", "energy_above_hull_meV_per_atom": 18, "magnetic_order": "ferrimagnetic", "kind_of_order_is_decided_in_this_method": false}, "notes_on_the_results": {"notes": ["A run for this analysis departs from the ground state's: a moment differs by 1.34 μB. So one of the two isn't converged, or they are in different states. For that reason its figures, which follow, don't count as the crystal's values.", "Bader charges, in e, as each element's mean: V +1.47, Pd +0.18 and Pt −0.12.", "Where an element's atoms differ, their charges by site are: Pt1 +0.01, Pt2 −0.09, Pt3 −0.04, Pt4 −0.20 and Pt5 −0.14.", "The atoms' regions have mean volumes, in Å³, of: V 9.0, Pd 13.2 and Pt 15.7."]}, "run_times": {"this_property": ["Our DFT code, r²SCAN single point with Bader charges, 2 runs (16 atoms, 1,152 k-points, spin-polarised): 1.9 to 2.6 min each on 16 vCPUs."]}}